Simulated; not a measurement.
{"formula": "La6CoTe2", "space_group": "P-62m", "property": "magnetic moments under pressure", "method": {"name": "r²SCAN+rVV10, from cells of slightly less and more volume with the shape and atoms relaxed, at 0 K", "program": "dft", "known_error": "In our tests of r²SCAN on three strongly magnetic metals, the net moment's fall with pressure was within 12% of the measured one in two of them, but three times too small in YFe₂, and in 29 crystals whose d ln m/d ln V was 1 or more, another meta-GGA found no magnetic order in half, and typically differed by a factor of two in the rest."}, "notes": ["The values leave out spin–orbit coupling."], "caution": "Some of these results are doubtful; see the notes after them.", "structure": {"cell": {"a": 8.778, "c": 4.016}, "sites": [["La", "3f", 0.4154, 0, 0], ["La", "3g", 0.7668, 0, 0.5], ["Co", "1a", 0, 0, 0], ["Te", "2d", "1/3", "2/3", 0.5]], "relaxed_in": "r²SCAN+rVV10", "starting_structure": "a calculated one from the Alexandria database"}, "values": {"log_moment_slope_with_log_volume": 4.96, "hydrostatic_bulk_modulus_GPa": 50.3}, "ground_state": {"method": "r²SCAN+rVV10", "program": "dft", "energy_above_hull_meV_per_atom": 37, "magnetic_order": "antiferromagnetic", "kind_of_order_is_decided_in_this_method": false}, "notes_on_the_results": {"notes": ["With 2% less and more volume (steps of 0.02 in ln V), and the shape and atoms relaxed, in the same magnetic order, the pressure changes by +1.05 and −0.96 GPa, which is a bulk modulus of 50.3 GPa. Each 1% of volume changes a by 0.32% and c by 0.35%.", "The integral of the spin density's size, which is 0.19 μB per atom, changes by −7.83% when squeezed and by +12.01% when stretched, so d ln m/d ln V is 4.96.", "Its elastic constants didn't settle whether the structure is mechanically stable, and these results are for it with its symmetry kept.", "The remaining notes are on the crystal's structure and ground state.", "The magnetic order is undecided, since the lowest states are too close to rank with confidence. DFT often gives a metal weak moments that the real one lacks, so this one's may not be real.", "In its magnetic order, a distortion strains the crystal by up to 0.2% and shifts atoms by up to 0.03 Å, which is averaged out in the structure that is given."]}, "run_times": {"this_property": ["r²SCAN+rVV10 relaxation in a fixed cell, 8 runs (18 atoms, 180 k-points, spin-polarised): from 10 min (3 steps) to 51 min (4 steps) on 16 vCPUs (Intel Xeon), summing to 3.4 h."]}}